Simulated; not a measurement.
{"formula": "TbFe6Ge6", "space_group": "Cmcm", "property": "Bader charges", "method": {"name": "r²SCAN, with Bader's analysis of the density", "program": "our DFT code", "known_error": "In our tests on ten compounds of lanthanides with 4f in the core, our DFT code's charge on the lanthanide was 0.03 to 0.08 e higher than VASP's, and no other element's differed by more."}, "notes": ["Sites are numbered by element in the order of the structure's list, and are given only where an element's atoms differ by 0.05 e or more.", "A Bader charge is not an oxidation state: in a salt it's usually smaller, and in an alloy it also counts how the atoms share the space.", "Our own script averages the atoms' charges, and gives any maximum of the density on a bond between two like atoms of a non-metal or metalloid to those atoms.", "Electrons between the atoms, as in an electride, count as an atom's unless the density has a maximum there.", "The remaining notes are on the crystal's structure and ground state.", "Tb is calculated as trivalent, with its 4f electrons held in the core, so their moment and levels are left out. Its PAW file is pslibrary's, regenerated with an added f projector that was set by agreement with VASP.", "r²SCAN puts the magnetic metals Cr, Fe and Co too low in energy beside many of their compounds, so one that has been made can seem unstable, most of all where that element is among its competing phases.", "r²SCAN can give a metal moments that are too large, or that the real one lacks, and can choose the wrong order."], "values": {"mean_charges_e": {"Tb": 1.46, "Fe": 0.15, "Ge": -0.39}, "charges_of_unlike_sites_e": {"Ge1": -0.32, "Ge2": -0.17, "Ge3": -0.5, "Ge4": -0.65, "Ge5": -0.35}, "mean_basin_volumes_Å3": {"Tb": 15.3, "Fe": 11.8, "Ge": 16.6}}, "structure": {"cell": {"a": 8.178, "b": 17.703, "c": 5.129}, "sites": [["Tb", "4c", 0, 0.1275, 0.25], ["Fe", "8d", 0.25, 0.25, 0], ["Fe", "8e", 0.2499, 0, 0], ["Fe", "8g", 0.2495, 0.3751, 0.25], ["Ge", "4c", 0, 0.2955, 0.25], ["Ge", "4c", 0, 0.46, 0.25], ["Ge", "4c", 0, 0.7895, 0.25], ["Ge", "4c", 0, 0.9579, 0.25], ["Ge", "8g", 0.1535, 0.6247, 0.25]], "relaxed_in": "r²SCAN", "starting_structure": "a measured one from the Crystallography Open Database"}, "ground_state": {"method": "r²SCAN", "program": "our DFT code", "energy_above_hull_meV_per_atom": 2, "magnetic_order_without_4f_moments": "antiferromagnetic"}, "run_times": {"this_property": ["Our DFT code, r²SCAN single point with Bader charges (52 atoms, 112 k-points, spin-polarised): 9.9 min on 16 vCPUs (AMD EPYC)."]}}